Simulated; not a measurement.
{"formula": "Zn2In2S5", "space_group": "R3m", "property": "lattice thermal conductivity", "of": {"temperature_K": 600}, "method": {"name": "the phonons' Boltzmann equation with three-phonon, four-phonon and isotope scattering, and wave-like tunnelling between branches, on forces from r²SCAN+rVV10", "program": "The DFT code, phono3py 4.13 and FourPhonon 1.3, with our own scripts for the force constants", "known_error": "In our tests near 300 K, some in PBEsol, crystals that were too anharmonic for this method or had imaginary modes came out at 0.3 to 4 times the measured value."}, "notes": ["The crystal is taken as perfectly ordered, and any mixing of its elements on one kind of site, as in a solid solution, would usually lower the conductivity, and greatly if their masses differ widely.", "An element's sites are numbered in the order in which the structure lists them.", "Wavevectors q are in the reciprocal axes of the conventional cell."], "caution": "Some of these results are doubtful; see the notes after them.", "values": {"conductivity_W_per_m_K": null}, "structure": {"cell": {"a": 3.864, "c": 45.492}, "sites": [["Zn", "3a", 0, 0, 0], ["Zn", "3a", 0, 0, 0.1691], ["In", "3a", 0, 0, 0.407], ["In", "3a", 0, 0, 0.585], ["S", "3a", 0, 0, 0.0961], ["S", "3a", 0, 0, 0.2233], ["S", "3a", 0, 0, 0.3522], ["S", "3a", 0, 0, 0.4886], ["S", "3a", 0, 0, 0.951]], "relaxed_in": "r²SCAN+rVV10", "starting_structure": "a calculated one from the Materials Project"}, "ground_state": {"method": "r²SCAN+rVV10", "program": "dft", "energy_above_hull_meV_per_atom": 86, "magnetic_order": "none"}, "notes_on_the_results": {"notes": ["The conductivity isn't settled, since at 600 K the calculated widths of its phonons are on average 8.9% of their frequencies, and we trust this perturbation theory only up to 8%. The fitted force constants give no imaginary phonon.", "The solution itself came to 1.61 W/(m K), as a mean over directions. That and the figures below may be far off, and count as no values. In our tests, crystals that were too anharmonic mostly came out at 0.4 to 0.9 times their measured conductivities, but CuI at 4 times. The force constants were fitted to the forces in 158 randomly displaced supercells, with Born charges found by perturbation theory with r²SCAN.", "By direction, the solution came to 1.96 W/(m K) in the plane of a and b, and 0.91 along c. The lowest isn't settled, since much of it is tunnelling between modes, which this method overestimates across weakly bound layers or chains.", "The heat capacity is 1.86 MJ/(m³ K). In displacements as large as classical thermal motion's, the cubic forces are 28% of the harmonic ones. The strongest bonds set that figure, which says little of a loosely held atom. Over all the modes, most of which carry little heat, the phonons' widths are on average 8.9% of their frequencies. Four-phonon collisions make 22% of the scattering of those that carry the heat.", "Half of the heat is carried by phonons below 48 cm⁻¹, and nine tenths below 107, in a spectrum that reaches 408. Half is carried by free paths of over 12 nm, in modes that hold 1.3% of the heat capacity. Half is carried by phonons that are faster than 2.1 km/s, and half by those that live longer than 4.8 ps. These medians follow whichever modes still carry the heat, so more scattering can raise them.", "By frequency, in steps of 20 cm⁻¹ from zero, the shares of the heat are 13, 23, 22, 16, 14, 6 and 2%, with 4% above 140. By branch, counted from the lowest at each wavevector, the first 6 carry 10, 23, 14, 13, 5 and 5%, and the other 21 together 30%.", "These are the 8 modes with the largest shares of the heat on this mesh of 1,089 wavevectors, each with its number of equivalent wavevectors, its frequency, speed and lifetime, and their joint share: branch 3 at q = (0, 0, 1/3), ×2, 12 cm⁻¹, 4.8 km/s, 180 ps, 4.8%; branch 2 at q = (1/11, 0, 0), ×6, 23 cm⁻¹, 2.3 km/s, 32 ps, 3.3%; branch 2 at q = (0, 1/11, 1/3), ×6, 23 cm⁻¹, 2.3 km/s, 32 ps, 3.0%; branch 2 at q = (1/11, 0, 1/3), ×6, 23 cm⁻¹, 2.3 km/s, 28 ps, 2.5%; branch 4 at q = (0, 1/11, 1/3), ×6, 44 cm⁻¹, 4.2 km/s, 7.0 ps, 2.1%; branch 4 at q = (1/11, 0, 0), ×6, 44 cm⁻¹, 4.2 km/s, 5.8 ps, 1.9%; branch 1 at q = (1/11, 0, 0), ×6, 17 cm⁻¹, 1.9 km/s, 27 ps, 1.9%; branch 2 at q = (0, 1/11, 2/3), ×6, 25 cm⁻¹, 2.3 km/s, 24 ps, 1.8%. The modes nearest Γ also stand for the longer waves that the mesh misses, so their shares, and those of the lowest frequencies, depend on the mesh. The four-phonon rates are sampled at random, so the lifetime and share of a mode that is scattered mostly that way can be far off.", "It would be 31% higher without four-phonon scattering, 1% higher with one isotope of each element, and the same by relaxation times. Tunnelling between modes gives 13% of it, or 0.21 W/(m K), which is left out of the shares of the heat above. In grains of 100 nm, whose walls scatter every phonon, it is 1.33 W/(m K), or 83% as much. Of the heat in those grains, tunnelling aside, half is carried below 61 cm⁻¹ and nine tenths below 111, and the lowest three branches carry 40%. Tunnelling isn't calculated again for the mean values without four-phonon scattering, with one isotope of each element and in grains, but is held at 0.21 W/(m K).", "By the fitted force constants, the lowest optical mode at Γ is 33 cm⁻¹, moving the atoms mostly perpendicular to c, with 62% of its kinetic energy on In (32% on In2 and 30% on In1), 25% on S and 13% on Zn; and the lowest mode of the waves that double the cell, at q = (0, 0, 3/2), is 19 cm⁻¹, moving the atoms mostly perpendicular to c, with 46% of its kinetic energy on In (35% on In2 and 11% on In1), 32% on S and 22% on Zn (17% on Zn1). Under 40 cm⁻¹ the fit can be off by tens of cm⁻¹, and can hide a weak instability.", "At 600 K its phonons are strongly damped. Heat then also shifts their frequencies, which is left out, and can change the value by a third or more.", "Its harmonic spectrum, by frozen waves, leaves it unsettled whether any mode is imaginary.", "The remaining notes are on the crystal's structure and ground state.", "In r²SCAN+rVV10, a gap as narrow as this crystal's is often half the real one, or less."]}, "run_times": {"this_property": ["Drawing of randomly displaced supercells: 1 s on 4 vCPUs (Intel Xeon).", "r²SCAN+rVV10 single point, 162 runs: from 13 s (36 atoms, 28 k-points) to 49 s (45 atoms, 54 k-points) on 16 vCPUs, summing to 56 min.", "r²SCAN DFPT permittivity and Born charges with their ground state (9 atoms, 200 k-points, further k-points of its own for the field's response): 50 s on 16 vCPUs (Intel Xeon).", "phono3py and FourPhonon, phonon Boltzmann transport with three-phonon scattering and randomly sampled four-phonon processes, after a fit of force constants to given forces (9 atoms, 1,089 three-phonon q-points): 3.8 min on 16 vCPUs (Intel Xeon).", "Together these used 16 vCPU-hours."]}}